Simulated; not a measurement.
{"formula": "BaSr2S3", "space_group": "P-3m1", "property": "phonon spectrum", "method": {"name": "harmonic phonons by finite displacements in r²SCAN+rVV10", "program": "The DFT code for the forces and phonopy 4.13 for the interpolation, with our own scripts for the force constants and sums", "known_error": "In our tests of r²SCAN on insulators without moments, the highest optical frequency at Γ, without any longitudinal shift, was typically 1.3% from the measured one (91 crystals) and the entropy at 298 K 1.2% (62), with nine in ten within about 6 and 4%, but one soft polar mode was 30% too low."}, "notes": ["The force constants are from frozen waves at 8 distinct wavevectors, on a superlattice that is at least 17 Å across.", "The LO–TO splitting is from Born charges and ε∞ found by perturbation theory with r²SCAN.", "The optical frequencies at Γ are without the shift of the longitudinal modes.", "The sums over the modes are given whether or not the crystal survives to each temperature, and leave out anharmonicity and thermal expansion.", "An instability between the calculated wavevectors could be missed, as could a weak one to a uniform strain.", "The Debye temperature is that of a Debye spectrum with the same mean frequency, and can lie far from the usual one, which rests on the sound waves.", "The dispersion's lines are in the reciprocal axes of the conventional cell, and run from Γ up to the wave that doubles the primitive cell. A point with * is interpolated, which is least sure for the lowest branches, and can make a real mode imaginary. At ζ = 0 the longitudinal modes have their shift for that direction.", "The remaining notes are on the crystal's structure and ground state.", "The gap in r²SCAN+rVV10 is typically 20 to 30% too narrow, by our tests."], "values": {"has_imaginary_modes": false, "highest_frequency_cm-1": 281, "optical_frequencies_at_gamma_cm-1": [77, 77, 90, 90, 127, 143, 175, 175, 178, 183, 183, 185, 185, 256, 262], "highest_longitudinal_frequency_at_gamma_cm-1": 281, "frequencies_at_zone_boundary_cm-1": {"A": [45, 45, 51, 51, 67, 77, 96, 96, 167, 176, 176, 182, 182, 185, 185, 245, 274, 276], "M": [71, 74, 94, 94, 99, 109, 124, 141, 159, 180, 185, 187, 189, 191, 195, 212, 236, 238], "L": [72, 81, 92, 99, 100, 106, 118, 133, 167, 182, 184, 185, 192, 193, 200, 213, 220, 244]}, "dispersion_cm-1": {"(ζ, 0, 0)": {"ζ = 0": [0, 0, 0, 77, 77, 90, 90, 127, 143, 175, 178, 183, 183, 183, 185, 256, 262, 281], "ζ = 1/8*": [31, 34, 53, 77, 80, 90, 92, 129, 142, 177, 179, 183, 185, 187, 188, 249, 253, 277], "ζ = 1/4": [56, 63, 79, 83, 90, 98, 103, 133, 143, 179, 182, 183, 189, 190, 195, 231, 239, 265], "ζ = 3/8*": [68, 75, 86, 90, 100, 101, 127, 134, 151, 180, 185, 186, 190, 191, 195, 216, 233, 250], "ζ = 1/2": [71, 74, 94, 94, 99, 109, 124, 141, 159, 180, 185, 187, 189, 191, 195, 212, 236, 238]}, "(ζ, ζ, 0)": {"ζ = 0": [0, 0, 0, 77, 77, 90, 90, 127, 143, 175, 178, 183, 183, 183, 185, 256, 262, 281], "ζ = 1/6*": [60, 73, 83, 88, 92, 101, 112, 134, 139, 180, 186, 187, 189, 193, 196, 230, 230, 260], "ζ = 1/4": [78, 85, 91, 100, 106, 115, 125, 133, 145, 183, 188, 188, 194, 195, 203, 218, 221, 239], "ζ = 1/3*": [82, 94, 94, 111, 111, 111, 133, 133, 143, 182, 187, 187, 201, 201, 205, 220, 222, 222], "ζ = 1/2": [71, 74, 94, 94, 99, 109, 124, 141, 159, 180, 185, 187, 189, 191, 195, 212, 236, 238]}, "(0, 0, ζ)": {"ζ = 0": [0, 0, 0, 77, 77, 90, 90, 127, 143, 175, 175, 183, 183, 185, 185, 256, 262, 281], "ζ = 1/8*": [13, 13, 18, 74, 74, 91, 91, 119, 149, 175, 175, 183, 183, 185, 185, 254, 265, 281], "ζ = 1/4*": [25, 25, 36, 67, 67, 94, 94, 105, 158, 175, 175, 183, 183, 185, 185, 250, 268, 280], "ζ = 3/8*": [37, 37, 54, 59, 59, 90, 96, 96, 164, 176, 176, 183, 183, 185, 185, 246, 272, 278], "ζ = 1/2": [45, 45, 51, 51, 67, 77, 96, 96, 167, 176, 176, 182, 182, 185, 185, 245, 274, 276]}}, "density_of_states": {"bin_width_cm-1": 20, "percent_of_modes": [0, 1, 3, 9, 14, 10, 9, 5, 2, 29, 6, 7, 4, 2, 0]}, "mean_frequency_cm-1": 153, "mean_frequency_by_element_cm-1": {"Ba": 94, "Sr": 119, "S": 194}, "debye_temperature_of_the_mean_frequency_K": 293, "widest_gap_cm-1": 8, "branch_groups": [{"branches": 9, "range_cm-1": [0, 167], "kinetic_energy_percent": {"Sr": 60, "Ba": 31}}, {"branches": 9, "range_cm-1": [175, 281], "kinetic_energy_percent": {"S": 91}}], "zero_point_energy_meV_per_atom": 28.4, "vibrational_free_energy_meV_per_atom": {"50 K": 28, "100 K": 24, "200 K": 3, "298 K": -28, "600 K": -169, "1000 K": -414}, "vibrational_entropy_J_per_K_mol_atoms": {"50 K": 3.7, "100 K": 12.3, "200 K": 26.2, "298 K": 35.4, "600 K": 52.4, "1000 K": 65.0}, "isochoric_heat_capacity_J_per_K_mol_atoms": {"50 K": 7.9, "100 K": 16.8, "200 K": 22.3, "298 K": 23.7, "600 K": 24.6, "1000 K": 24.8}, "isochoric_specific_heat_at_298_K_J_per_g_K": 0.348, "mean_on_site_force_constant_N_per_m": {"Ba": 83, "Sr": 81, "S": 74}, "rms_displacement_along_one_axis_at_298_K_Å": {"Ba": 0.094, "Sr": 0.093, "S": 0.096}, "rms_displacement_along_one_axis_at_0_K_Å": {"Ba": 0.039, "Sr": 0.043, "S": 0.054}, "rms_displacement_by_axis_at_298_K_Å": {"Ba": {"c": 0.096, "perpendicular to c": 0.094}, "Sr": {"c": 0.092, "perpendicular to c": 0.094}, "S": {"c": 0.096, "perpendicular to c": 0.096}}}, "structure": {"cell": {"a": 4.338, "c": 10.658}, "sites": [["Ba", "1a", 0, 0, 0], ["Sr", "2d", "1/3", "2/3", 0.3396], ["S", "1b", 0, 0, 0.5], ["S", "2d", "1/3", "2/3", 0.8206]], "relaxed_in": "r²SCAN+rVV10", "starting_structure": "a calculated one from the Open Quantum Materials Database"}, "ground_state": {"method": "r²SCAN+rVV10", "program": "dft", "energy_above_hull_meV_per_atom": 12, "magnetic_order": "none"}, "notes_on_the_results": {"notes": ["The zone's boundary is listed only where a wave doubles the cell. The softest mode there has 70% of its kinetic energy on Ba, 15% on Sr and 15% on S, and moves the atoms mostly perpendicular to c. Ba moves furthest."]}, "run_times": {"this_property": ["r²SCAN+rVV10 single point, 9 runs (6 atoms, 192 k-points): 9 to 23 s each on 4 vCPUs (AMD EPYC), summing to 3.0 min.", "r²SCAN+rVV10 single point, 41 runs: from 9 s (12 atoms, 96 k-points) to 37 s (24 atoms, 48 k-points) on 16 vCPUs (AMD EPYC), summing to 13 min.", "r²SCAN DFPT permittivity and Born charges with their ground state (6 atoms, 72 k-points, further k-points of its own for the field's response): 20 s on 4 vCPUs (AMD EPYC).", "phonopy, phonon spectrum and thermal properties from given force constants (6 atoms): 4 s on 4 vCPUs (AMD EPYC).", "phonopy, phonon density of states from given force constants (6 atoms): 2 s on 4 vCPUs (AMD EPYC).", "phonopy, phonon dispersion from given force constants (6 atoms): 2 s on 4 vCPUs (AMD EPYC).", "Together these used 3.6 vCPU-hours."]}}